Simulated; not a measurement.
{"formula": "BaMnO3", "space_group": "P6_3cm", "property": "orbital make-up of the electronic states", "method": {"name": "r²SCAN+U (U = 1.7 eV on Mn), with Löwdin's projections of the states", "program": "our DFT code", "known_error": "In our tests on eleven compounds of Cr to Ni, VASP's U, which acts on other orbitals than our DFT code's, gave the d states 1 to 9 points more of the valence edge, in one made the lowest empty state another band's, and moved the d states' centre up by up to 0.4 eV and the anion's p down by up to 0.6 in the five where those were compared, while another choice of orbitals often changes a share by 10 to 60% of itself."}, "notes": ["Our DFT code projects the states on free atoms' orbitals, made orthogonal by Löwdin's method, and our own script averages over energy, so counts and shares are approximate.", "A shell's centre is the mean energy of the middle 80% of its filled states, over all its element's atoms, and its marks are the means around their 10% and 90% points. Its count includes its share of the bonds, so a formally empty shell has one too.", "What a shell has below the lowest energy that is counted, as in the 2s bands of N, O and F, is left out, so its count can be short.", "Energies are from the valence-band top, and states are counted down to −12 eV, or −17 for Ba 5p. A shell may have gaps between its marks, so its centre is a mean and needn't be a level. Weight in a distant band can pull a mark far out, and the centre too.", "The U lowers the filled states of the shell that it acts on and raises the empty ones, so these figures depend on its size.", "The shares of the highest filled and the lowest empty state are means over any states that are degenerate with them. Those within 0.3 eV can differ, since a flatter band nearby can outweigh that state.", "The rest of the states lies in shells that aren't named, such as most elements' outer s, or in no orbital, as between the atoms. Most metals' empty p shells aren't projected on, so their neighbours' counts and shares take in part of that weight.", "The empty d shell of Ba is projected on for the shares, and not for the counts.", "The d shell of Ba is wide enough to take in part of the neighbours' states, so its weight in the filled states can be too high.", "These states are calculated without spin–orbit coupling, which would split Ba 5p.", "The remaining notes are on the crystal's structure and ground state.", "In our tests on oxides, the gap in r²SCAN with a U missed measured ones by 0.5 eV on average, and was about as often too wide as too narrow.", "r²SCAN+U can choose the wrong magnetic order, or give one to a crystal that really has none."], "structure": {"cell": {"a": 9.906, "c": 4.868}, "sites": [["Ba", "6c", 0.3338, 0, 0], ["Mn", "2a", 0, 0, 0.1895], ["Mn", "4b", "1/3", "2/3", 0.2933], ["O", "6c", 0.1477, 0, 0.4375], ["O", "12d", 0.1856, 0.5188, 0.5448]], "relaxed_in": "r²SCAN+U (U = 1.7 eV on Mn)", "starting_structure": "a measured one from the Crystallography Open Database"}, "values": {"filled_shells": {"Ba 5p": {"electrons_per_atom": 5.9, "centre_eV": -10.52, "lower_mark_eV": -10.8, "upper_mark_eV": -9.7}, "Mn 3d": {"electrons_per_atom": 4.8, "centre_eV": -3.45, "lower_mark_eV": -5.2, "upper_mark_eV": -0.8}, "O 2p": {"electrons_per_atom": 5.1, "centre_eV": -2.05, "lower_mark_eV": -4.3, "upper_mark_eV": -0.4}}, "shares_within_0.3_eV_of_the_valence_band_top_percent": {"O 2p": 93, "Mn 3d": 4, "Ba 5d": 2, "the rest": 2}, "shares_within_0.3_eV_of_the_conduction_band_bottom_percent": {"Mn 3d": 59, "O 2p": 32, "Ba 5d": 5, "the rest": 4}, "shares_of_the_highest_filled_state_percent": {"O 2p": 98, "Ba 5d": 1, "the rest": 1}, "shares_of_the_lowest_empty_state_percent": {"Mn 3d": 59, "O 2p": 27, "Ba 5d": 11, "the rest": 2}}, "ground_state": {"method": "r²SCAN+U", "program": "our DFT code", "energy_above_hull_meV_per_atom": 0, "magnetic_order": "antiferromagnetic"}, "notes_on_the_results": {"notes": ["The highest energy at which Ba 5p holds most of the states is −10.24 eV, and the next band begins 4.25 eV above that."]}, "run_times": {"this_property": ["Our DFT code, r²SCAN+U single point with density of states, 2 runs (30 atoms, 45 k-points, 588-point k-mesh for the density of states, spin-polarised): 3.6 to 4.1 min each on 16 vCPUs (AMD EPYC).", "Of these, the runs added for the analysis of the shells (methods run: r²SCAN+U) used 57 vCPU-minutes.", "Of these, the runs added for the analysis of the band edges (methods run: r²SCAN+U) used 66 vCPU-minutes.", "A calculation may also rest on runs that weren't added for it."]}}